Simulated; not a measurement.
{"series": "Ions by the loss of AsH3 from MCl(AsH3), in the gas", "what_changes": "the central atom, M", "about": "These values are gathered from the members' own records, and the series may have further members that aren't given here. A pair of members is compared in the methods that have both. The methods disagree on it if two put it in opposite orders, each by more than any stated margin, and it's otherwise too close to tell if one is within that margin. Signs are counted likewise. A percentage is null where the mean size is within the margin. Agreement between methods doesn't show that they're right.", "quantities": [{"quantity": "the threshold at 0 K of dissociative ionisation, in eV", "methods_and_checks": ["A threshold is the least energy that an electron has to bring for the parts at rest, with no barrier or resonance calculated, and a negative one means that the step gives out energy. Single points in PySCF, in a triple-zeta basis with diffuse functions (quadruple zeta for CCSD(T)), on ωB97X-D3(BJ) structures, with a shared spin–orbit shift and, unless the value is vertical, zero-point energy. A member may never have been made. Each ion has the lowest form that any start reached. Other isomers weren't searched for, and may lie lower. The check that follows covers only the members that are marked as within it. On 16 measured thresholds of dissociative ionisation (of halomethanes, three hydrides and three carbonyls), ωB97M-V is off by a mean of 0.25 eV (2.1%), which passes the limit of 3% that was set beforehand, as do its trends."], "members": [{"member": "e⁻ + BCl(AsH3) → BCl⁺ + AsH3 + 2 e⁻", "note": "BCl(AsH3) has its AsH3 only loosely held, 3.1 Å from B at the nearest, with no true bond.", "ωB97M-V": 9.96, "PBE0-D3(BJ)": 9.8, "r²SCAN-D4": 9.62, "B2GP-PLYP-D3(BJ)": 9.79, "CCSD(T)": 10.0}, {"member": "e⁻ + AlCl(AsH3) → AlCl⁺ + AsH3 + 2 e⁻", "ωB97M-V": 9.35, "PBE0-D3(BJ)": 9.27, "r²SCAN-D4": 9.07, "B2GP-PLYP-D3(BJ)": 9.25, "CCSD(T)": 9.29}, {"member": "e⁻ + GaCl(AsH3) → GaCl⁺ + AsH3 + 2 e⁻", "ωB97M-V": 10.02, "PBE0-D3(BJ)": 9.97, "r²SCAN-D4": 9.95, "B2GP-PLYP-D3(BJ)": 10.0, "CCSD(T)": 10.02}], "agreement": {"margin": 0.05, "all methods": {"on_each_member's_sign": {"agree": 3, "disagree": 0}, "on_each_pair's_order": {"agree": 2, "disagree": 0, "too_close_to_tell": 1}}, "PBE0-D3(BJ) against ωB97M-V": {"on_each_member's_sign": {"agree": 3, "disagree": 0}, "on_each_pair's_order": {"agree": 3, "disagree": 0}, "mean_difference": -0.0967, "mean_absolute_difference_as_percent_of_the_mean_size": 1.0, "mean_absolute_difference_in_changes_between_members_as_percent_of_their_mean_size": 16.4}, "r²SCAN-D4 against ωB97M-V": {"on_each_member's_sign": {"agree": 3, "disagree": 0}, "on_each_pair's_order": {"agree": 3, "disagree": 0}, "mean_difference": -0.23, "mean_absolute_difference_as_percent_of_the_mean_size": 2.4, "mean_absolute_difference_in_changes_between_members_as_percent_of_their_mean_size": 40.3}, "B2GP-PLYP-D3(BJ) against ωB97M-V": {"on_each_member's_sign": {"agree": 3, "disagree": 0}, "on_each_pair's_order": {"agree": 3, "disagree": 0}, "mean_difference": -0.0967, "mean_absolute_difference_as_percent_of_the_mean_size": 1.0, "mean_absolute_difference_in_changes_between_members_as_percent_of_their_mean_size": 22.4}, "CCSD(T) against ωB97M-V": {"on_each_member's_sign": {"agree": 3, "disagree": 0}, "on_each_pair's_order": {"agree": 2, "disagree": 0, "too_close_to_tell": 1}, "mean_difference": -0.00667, "mean_absolute_difference_as_percent_of_the_mean_size": 0.3, "mean_absolute_difference_in_changes_between_members_as_percent_of_their_mean_size": 14.9}}}, {"quantity": "the threshold at 0 K of dissociative attachment, with the electron on what remains, in eV", "methods_and_checks": ["A threshold is the least energy that an electron has to bring for the parts at rest, with no barrier or resonance calculated, and a negative one means that the step gives out energy. Single points in PySCF, in a triple-zeta basis with diffuse functions (quadruple zeta for CCSD(T)), on ωB97X-D3(BJ) structures, with a shared spin–orbit shift and, unless the value is vertical, zero-point energy. A member may never have been made. Each ion has the lowest form that any start reached. Other isomers weren't searched for, and may lie lower. Thresholds of attachment aren't checked against measurements."], "members": [{"member": "e⁻ + BCl(AsH3) → BCl⁻ + AsH3", "note": "BCl(AsH3) has its AsH3 only loosely held, 3.1 Å from B at the nearest, with no true bond.", "ωB97M-V": 0.15, "PBE0-D3(BJ)": -0.03, "r²SCAN-D4": -0.12, "B2GP-PLYP-D3(BJ)": 0.11, "CCSD(T)": 0.13}, {"member": "e⁻ + AlCl(AsH3) → AlCl⁻ + AsH3", "ωB97M-V": 0.06, "PBE0-D3(BJ)": -0.13, "r²SCAN-D4": -0.23, "B2GP-PLYP-D3(BJ)": 0.02, "CCSD(T)": -0.1}, {"member": "e⁻ + GaCl(AsH3) → GaCl⁻ + AsH3", "ωB97M-V": -0.07, "PBE0-D3(BJ)": -0.12, "r²SCAN-D4": -0.21, "B2GP-PLYP-D3(BJ)": 0.0, "CCSD(T)": -0.11}], "agreement": {"margin": 0.05, "all methods": {"on_each_member's_sign": {"agree": 0, "disagree": 2, "too_close_to_tell": 1}, "on_each_pair's_order": {"agree": 2, "disagree": 0, "too_close_to_tell": 1}}, "PBE0-D3(BJ) against ωB97M-V": {"on_each_member's_sign": {"agree": 1, "disagree": 1, "too_close_to_tell": 1}, "on_each_pair's_order": {"agree": 2, "disagree": 0, "too_close_to_tell": 1}, "mean_difference": -0.14, "mean_absolute_difference_as_percent_of_the_mean_size": 150.0, "mean_absolute_difference_in_changes_between_members_as_percent_of_their_mean_size": 63.6}, "r²SCAN-D4 against ωB97M-V": {"on_each_member's_sign": {"agree": 1, "disagree": 2}, "on_each_pair's_order": {"agree": 2, "disagree": 0, "too_close_to_tell": 1}, "mean_difference": -0.233, "mean_absolute_difference_as_percent_of_the_mean_size": 250.0, "mean_absolute_difference_in_changes_between_members_as_percent_of_their_mean_size": 68.2}, "B2GP-PLYP-D3(BJ) against ωB97M-V": {"on_each_member's_sign": {"agree": 1, "disagree": 0, "too_close_to_tell": 2}, "on_each_pair's_order": {"agree": 2, "disagree": 0, "too_close_to_tell": 1}, "mean_difference": -0.00333, "mean_absolute_difference_as_percent_of_the_mean_size": 53.6, "mean_absolute_difference_in_changes_between_members_as_percent_of_their_mean_size": 50.0}, "CCSD(T) against ωB97M-V": {"on_each_member's_sign": {"agree": 2, "disagree": 1}, "on_each_pair's_order": {"agree": 2, "disagree": 0, "too_close_to_tell": 1}, "mean_difference": -0.0733, "mean_absolute_difference_as_percent_of_the_mean_size": 78.6, "mean_absolute_difference_in_changes_between_members_as_percent_of_their_mean_size": 63.6}}}]}